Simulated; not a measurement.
{"formula": "LiBaAs", "space_group": "P-6m2", "property": "point defect", "of": {"defect": "Ba on Li's site"}, "method": {"name": "HSE06 supercell at one k-point, with the atoms held where r²SCAN+rVV10 left them after a search in PBEsol, and corrected for its size", "program": "VASP 6.6.1, with our DFT code for the band gap and the permittivities, and pydefect 0.10.1 for the correction"}, "notes": ["Charges from +1 to −1 were calculated, in a supercell of 48 atoms whose images lie 11.9 Å apart. There, at one mean-value k-point, away from Γ, VASP relaxed twelve defect structures with PBEsol, and then, with r²SCAN+rVV10, the best at each charge that the defect held. A relaxation stops, often at its first step in the second functional, once it is predicted to gain under 4 meV more in the first or 8 meV in the second, and that gain is counted. One that runs out of steps may have up to 50 meV left. The size correction (after Kumagai and Oba) uses a static permittivity of 14 to 31 by axis.", "Only the nearest neighbours are listed, so longer bonds may be left out.", "A shallow level's depth isn't the hybrid's own, since the model takes its mass and permittivity from the study in r²SCAN.", "The remaining notes are on the crystal's structure and ground state.", "A real form can lie above another if it is made at high pressure or temperature. DFT can also misrank two forms, as r²SCAN puts rutile above anatase, and hcp Co above bcc."], "caution": "The crystal's structure or ground state is in some doubt; see the notes after the results.", "values": {"host_band_gap_eV": 1.22, "stable_charges": [1, 0], "transition_levels": [{"charges": "+1/0", "above_valence_band_eV": 1.22, "below_conduction_band_eV": 0.0, "kind": "shallow donor"}]}, "structure": {"cell": {"a": 4.506, "c": 4.571}, "sites": [["Li", "1a", 0, 0, 0], ["Ba", "1d", "1/3", "2/3", 0.5], ["As", "1e", "2/3", "1/3", 0]], "relaxed_in": "r²SCAN+rVV10", "starting_structure": "a calculated one from the Materials Project"}, "ground_state": {"method": "r²SCAN+rVV10", "program": "our DFT code", "energy_above_hull_meV_per_atom": 44, "magnetic_order": "none"}, "notes_on_the_results": {"notes": ["VASP then ran HSE06 on four of the defect's structures and on the perfect cell, with the atoms held. Those are the states that were stable in r²SCAN or might become so, and the hybrid hasn't tested any other charge. The valence-band top is the perfect cell's highest level, moved by r²SCAN's step from its k-point to the true top, and the gap of 1.2 eV is HSE06's by our DFT code.", "As the Fermi level rises through the gap, the defect's charge goes from +1 to 0. (+1/0) is shallow: no deeper state of its electron was found, and a hydrogen-like model with a calculated band mass of 0.21 free-electron masses binds it by under 0.01 eV. No negative state was found to be stable in the gap (though the crossing (+1/−1) lies only 0.13 eV inside the conduction band).", "Counting from the valence-band top, the study from r²SCAN+rVV10's energies, in the same gap, has (+1/0) shallow, under 0.01 eV from the conduction-band bottom by a hydrogen-like model.", "At a charge of +1, it has 3 As at 3.03 Å, 3 Ba at 3.29 Å and 1 Li at 3.39 Å, where Li had 3 As at 2.60 Å and 3 Ba at 3.46 Å, and lies 1.1 Å off the site.", "The remaining notes are on the crystal's structure and ground state.", "The crystal lies 44 meV per atom above another structure of this formula, one built by analogy with a form of LiBaP, in space group P6_3/mmc.", "At its size, the gap in r²SCAN+rVV10 is typically 20 to 40% too narrow, by our tests, and can be under half the real one."], "on_the_method": {"known_error": "This sort of defect wasn't checked systematically, but donors' levels deeper than 0.1 eV were 0.3 eV from measured ones on average, and anion vacancies' 0.5 eV."}}, "run_times": {"this_property": ["Our DFT code, r²SCAN single point, 2 runs (3 atoms): 7 s (5×5×5 k-mesh) and 7 s (8×8×8 k-mesh) on 4 vCPUs (AMD EPYC).", "Our DFT code, r²SCAN single point with band energies, 2 runs (3 atoms, 7×7×7 k-mesh): 7 s (bands at 3 k-points) and 11 s (bands at 133 k-points) on 4 vCPUs (AMD EPYC).", "Our DFT code, HSE06 single point with band energies (3 atoms, 6×6×6 k-mesh, bands at 1 k-point): 21 s on 16 vCPUs (AMD EPYC).", "Our DFT code, r²SCAN single point with band energies (3 atoms, 7×7×7 k-mesh, bands at 4 k-points): 8 s on 4 vCPUs (Intel Xeon).", "Our DFT code, r²SCAN DFPT Γ-point phonons, permittivity and Born charges with their ground state (3 atoms, 7×7×7 k-mesh, further k-points of its own for the field's response): 59 s on 4 vCPUs (Intel Xeon).", "pydefect, finite-size charge corrections, 12 runs: 2 to 3 s each on 4 vCPUs (AMD EPYC), summing to 26 s.", "Its runs, timed or not, include those on the perfect crystal, and the semilocal search for the defect's structures."]}}